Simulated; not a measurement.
{"material": "amorphous Fe₅₀Co₄₀B₁₀", "nominal_atomic_percent": {"B": 10.0, "Co": 40.0, "Fe": 50.0}, "how_its_cells_were_made": "The learned potential PET-OMat-S 1.0 cooled 4 melts of about 100 atoms (starting temperature 2600 to 2800 K) at 73 to 78 K/ps, with its pressure corrected to DFT's, to 45% of their starting temperature, and then to 300 K in a few ps. VASP, in r²SCAN at one k-point, with collinear spin from a ferromagnetic start, then relaxed each glass's atoms and volume at 0 K. So fast a quench leaves more disorder than a real glass has, and the composition may really crystallise or unmix.", "cell": "Number 4 of 4. One cell's values scatter about the glass's.", "atoms_in_the_cell": {"B": 10, "Co": 40, "Fe": 50}, "structure": {"method": "A learned potential's quench, relaxed in r²SCAN by VASP.", "cubic_cell_side_angstrom": 10.304, "positions_angstrom": {"B": [[6.19, 7.86, 8.26], [1.98, 5.97, 9.13], [3.11, 8.96, 7.65], [0.02, 9.58, 2.7], [8.77, 7.87, 6.21], [6.42, 6.16, 4.64], [9.53, 0.26, 8.03], [5.16, 4.45, 2.41], [10.07, 6.14, 0.91], [7.11, 0.62, 5.95]], "Co": [[4.51, 0.52, 2.07], [4.26, 6.09, 1.33], [3.92, 7.94, 2.61], [8.42, 7.49, 0.71], [9.58, 0.59, 6.04], [7.95, 2.05, 7.27], [0.04, 6.67, 2.91], [6.81, 4.41, 3.81], [8.15, 7.26, 8.47], [4.65, 5.92, 3.74], [4.51, 7.32, 7.13], [6.25, 5.78, 8.23], [7.12, 1.29, 1.72], [1.41, 1.88, 6.31], [8.22, 0.88, 9.46], [6.06, 0.4, 4.07], [2.94, 4.49, 10.18], [6.05, 3.6, 7.6], [3.78, 5.0, 8.05], [3.52, 7.69, 5.04], [0.39, 8.34, 1.1], [6.12, 7.15, 10.29], [9.56, 4.6, 4.35], [4.58, 2.69, 1.01], [8.78, 4.33, 8.3], [10.04, 8.78, 4.71], [9.5, 6.06, 6.85], [3.68, 9.78, 3.9], [5.83, 8.07, 4.09], [3.11, 4.18, 2.19], [10.26, 8.56, 7.22], [2.03, 7.19, 7.46], [2.15, 2.58, 8.61], [8.67, 5.24, 2.17], [1.86, 6.45, 0.93], [5.41, 4.74, 10.1], [5.54, 2.45, 3.17], [6.02, 0.94, 7.96], [9.78, 3.42, 6.31], [7.65, 9.16, 5.07]], "Fe": [[5.63, 2.2, 5.76], [3.63, 0.79, 7.39], [0.55, 0.58, 10.09], [9.24, 2.72, 0.42], [0.02, 2.33, 4.27], [3.42, 3.24, 6.62], [5.27, 5.13, 6.0], [5.18, 9.61, 6.06], [8.62, 2.92, 2.74], [5.64, 0.78, 10.29], [1.66, 3.92, 4.76], [1.34, 0.09, 7.93], [2.15, 9.97, 1.63], [0.02, 6.66, 9.21], [4.07, 3.75, 4.33], [6.84, 3.77, 1.42], [4.33, 8.83, 0.58], [2.3, 5.97, 3.38], [8.82, 10.07, 1.18], [8.39, 6.64, 4.52], [8.69, 0.43, 3.63], [0.21, 1.36, 2.08], [1.94, 8.52, 9.58], [7.01, 9.2, 9.8], [3.87, 6.88, 9.41], [7.97, 5.33, 10.21], [3.16, 0.55, 9.84], [2.05, 9.36, 5.88], [1.19, 0.31, 4.08], [9.56, 9.0, 9.39], [8.54, 8.27, 2.86], [6.59, 6.47, 2.29], [1.19, 4.63, 7.48], [1.85, 2.47, 0.61], [7.65, 4.63, 6.05], [6.44, 9.16, 2.01], [2.97, 5.59, 5.82], [4.83, 9.25, 8.65], [7.03, 2.86, 9.58], [7.88, 2.4, 4.92], [0.63, 4.15, 2.14], [2.59, 1.98, 2.88], [4.43, 2.7, 8.99], [3.41, 1.4, 5.04], [0.8, 6.73, 5.31], [0.52, 4.45, 9.92], [6.78, 7.25, 6.33], [1.68, 8.32, 3.4], [10.15, 2.3, 8.39], [7.74, 9.5, 7.44]]}}, "density": {"method": "The volume that VASP's r²SCAN gave after the learned potential's quench.", "known_error": "Against 31 measured amorphous metals it was 3% high on average, and its root-mean-square error in a change was 9%.", "g_per_cm3": 7.98}}